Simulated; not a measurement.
{"property": "hyperfine couplings of a paramagnetic defect, as ESR and ENDOR would see them", "host": "polar orthorhombic HfO₂", "formula": "HfO2", "defect": "La on a site of Hf", "symbol": "La_Hf", "charge": 2, "spin_S": "3/2", "method": "Every coupling is calculated by DFT, and not measured, in the plane-wave PAW program VASP 6.6.1 (a patched build), with the tensors as in Szász, Hornos, Marsman and Gali (Phys. Rev. B 88, 075202). Each is under its method's name: the screened hybrid HSE06; DD-PBE0, an unscreened hybrid with a share of 1/ε∞ = 0.212 of exact exchange (with ε∞ from r²SCAN in our DFT code); the meta-GGA r²SCAN; or the GGA PBEsol. With less exact exchange a trapped carrier tends to spread further. The cell has 144 sites, on r²SCAN's lattice from our DFT code, with the Γ point alone, a cutoff of 400 eV and the PAW files Hf_sv, La_GW and O. The starting structure and the spin came from an earlier search over sites, shapes and spins, in r²SCAN and HSE06 in our DFT code. HSE06 relaxed it at that spin, aiming at forces under 0.05 eV/Å. Each method was then made self-consistent at that one structure and spin, from HSE06's orbitals. The contact term includes VASP's perturbative term for the core's polarisation at O, which VASP finds with a GGA's potential in every method. It leaves out the frozen core's polarisation at Hf and La. No quadrupole coupling is given for La and Hf, as the field gradient there depends too much on the PAW file or on spin–orbit coupling. No zero-field splitting is given, since this method can't give one for spins on heavier atoms or on separate anions. The calculation is scalar-relativistic, with no spin–orbit coupling, and so has no g shift and no orbital term. It has no vibrations either. Nuclear spins, moments and abundances are from EasySpin's table, after Stone (IAEA INDC(NDS)-0658 and 0650).", "lab_check": "For nuclei other than transition-metal guests' own, the method passed its check against 73 measured couplings of 45 centres: HSE06's median error in a coupling's size was 7%, with 65 within 30%. DD-PBE0's was 7%, r²SCAN's 10% and PBEsol's 19%. HSE06's median error in 16 measured quadrupole couplings' sizes was 8%, and 58 of 71 centres had the point group of their source's model. Signs weren't checked, and many of the measured values were read from abstracts or from others' tables. Another 8 measured centres have no finished calculation.", "known_error": "In tests in HSE06 on a few centres, the largest coupling of the atom with the most spin changed by up to 7% in a cell twice as large (5 centres, in SiC, AlN, Si₃N₄ and HfO₂), by up to 3% with a higher cutoff and finer grids (9 centres), and by under 1% when relaxed further (10). In the first two of those tests, weaker couplings changed by up to 11% and 6%. All of those were at the Γ point. For five more centres in smaller cells of InGaZnO₄, In₂O₃ and ZnO, three of them at a mean-value point, the higher cutoff and finer grids changed none by over 4%. In narrower gaps the spin reaches further, and the errors are larger: for Se⁺ in Si, in PBEsol, 512 sites on a mesh changed the nearest Si's coupling by about 20%, and a weaker one by over a factor of two. Each PAW file was tested on a few small radicals or free ions, against all-electron X2C in PySCF in the same functional, with the coupling's operator by our own code. Each isotope below has VASP's error in a for the worst test with s-like spin, and for the worst with pure p or d spin, whose a comes from polarisation alone, where there was such a test. Those errors are percentages of the all-electron HSE06 value, and a positive one lies on the side away from zero. With p or d spin, much of r²SCAN's and PBEsol's difference from HSE06 in a is this error in the core's treatment, so b and the atoms' spins compare the functionals more fairly. The field gradients weren't tested in that way. Quadrupole couplings of B, Zn, Ga, Ge and In may be somewhat off. Searching 61 defects again, with three times the random moves, found a lower state at 7 of their 183 stable charges (4%).", "definitions": "Couplings are for H = S·A·I, with the state's whole spin S, and include the sign of the isotope's magnetic moment. The isotropic part a is the contact term. The axial part b is half of the dipolar principal value of largest size, so an axial tensor has a + 2b along its axis and a − b across it. At g = 2, 28.0 MHz splits a line by 1 mT. Vzz is the electric field gradient's principal value of largest size, and η is |Vxx − Vyy|/|Vzz|. In the methods other than HSE06, b and Vzz are from the principal values whose axes lie nearest to HSE06's. An atom's spin is the net spin, in electrons, of all the space that is nearer to it than to any other atom, so a vacancy's is shared among its neighbours. The parts by angular momentum are those within its PAW sphere, which misses much of a diffuse orbital and can take in some of a neighbour's. Places are in Å from the defect's middle. They and the axes are in the Cartesian frame of the primitive cell below. A small v is a vacancy.", "notes": ["The search met a lower state, at this charge or another, in which the host had rearranged further or another defect had formed. That state wasn't taken as a start.", "Another state, with Sz = 1/2, was relaxed too, and in HSE06 lies 0.00 eV above this one, which is too close to tell which is the ground state. That one has opposed spins, and so is a mixture of spin states, whose own energies usually lie further apart.", "The atom with the most spin lies 4.7 Å from the defect, so the defect's images in the next cells may have helped to set its place.", "In the search for starts this host's cell held electrons even around isovalent Zr, so a weakly held electron may be partly the host's own."], "structure_in_HSE06": {"in_words": "One La lies on a 7-fold site of Hf, with 8 O at 2.28 to 2.95 Å.", "atoms_as_element_x_y_z_spin": ["La 0.00 0.00 0.00 0.04", "O -1.41 -1.18 1.35 0.01", "O -0.82 2.03 -0.74 0.53", "O 1.24 -1.54 -1.32 0.01", "O -1.61 -1.19 -1.33 0.00", "O 1.32 -1.50 1.35 0.02", "O 0.89 1.11 1.98 0.46", "O 2.13 0.99 -0.80 0.35", "O -1.86 1.49 1.74 0.02", "O 3.10 1.55 1.82 0.49", "O -1.49 3.94 -1.22 0.40", "O 4.35 1.55 -0.68 0.60"]}, "spin_on_all_atoms_by_element": {"HSE06": {"Hf": -0.1, "La": 0.04, "O": 3.05}, "DD-PBE0": {"Hf": -0.09, "La": 0.04, "O": 3.05}, "r²SCAN": {"Hf": -0.09, "La": 0.05, "O": 3.05}, "PBEsol": {"Hf": -0.07, "La": 0.05, "O": 3.01}}, "isotopes": {"¹³⁹La": {"I": "7/2", "γ/2π_MHz/T": 6.061, "Q_barn": 0.2, "natural_abundance_percent": 99.91, "tests_on_radicals": {"with pure d spin": "none", "with s-like spin": {"all_electron_a_in_HSE06_MHz": 2920, "VASP's_error_percent": {"HSE06": -8, "r²SCAN": -11, "PBEsol": -17}}, "VASP's_error_in_b_in_HSE06_percent": -2}}, "¹⁷O": {"I": "5/2", "γ/2π_MHz/T": -5.774, "Q_barn": -0.0256, "natural_abundance_percent": 0.038, "tests_on_radicals": {"with s-like spin": {"all_electron_a_in_HSE06_MHz": -275, "VASP's_error_percent": {"HSE06": 3, "r²SCAN": 15, "PBEsol": 6}}, "with pure p spin": {"all_electron_a_in_HSE06_MHz": -58.8, "VASP's_error_percent": {"HSE06": 5, "r²SCAN": 69, "PBEsol": 19}}, "VASP's_error_in_b_in_HSE06_percent": 2}}, "¹⁷⁷Hf": {"I": "7/2", "γ/2π_MHz/T": 1.728, "Q_barn": 3.37, "natural_abundance_percent": 18.6, "tests_on_radicals": {"with pure d spin": "none", "with s-like spin": {"all_electron_a_in_HSE06_MHz": 511, "VASP's_error_percent": {"HSE06": 10, "r²SCAN": 10, "PBEsol": 12}}, "VASP's_error_in_b_in_HSE06_percent": -7}}}, "about_the_shells": "No symmetry was imposed on the runs. The approximate point group has those of the crystal's operations that keep the nearby atoms within 0.07 Å (0.2 Å in a flexible network, if its bonds match), and the main spins and their couplings within 15%, in HSE06 or on a mesh if one was run. Spins and tensors are averaged over it, since the supercell and its k-point often have less symmetry than the defect. Where they split like nuclei by more than that, the group found is too low. A shell is the nuclei of one element that lie about as far from the defect's middle and whose principal values match within about 5% of the largest, by symmetry or by chance. Its values are their mean, and its place, neighbours and axis are those of one of them. Only the defect's own atoms, those with the most spin and the most strongly coupled are given, and none that lies nearly as close to the defect's image in the next cell. The values are for one frozen structure, whose spin can be gathered on fewer atoms than ESR finds. A real centre that hops or tunnels between like distortions shows their average, and one on another of the host's sites may differ.", "approximate_point_group": "C1", "shells": [{"nucleus": "¹³⁹La", "count": 1, "role": "the defect's own", "place_Å": "0.00 0.00 0.00", "from_the_nearest_atom_with_the_most_spin_Å": 4.67, "neighbours": "8 O at 2.28 to 2.95 Å", "spin_on_each_atom": {"HSE06": 0.043, "DD-PBE0": 0.044, "r²SCAN": 0.046, "PBEsol": 0.052}, "spin_in_its_sphere_in_HSE06": {"s": 0.005, "p": 0.028, "d": 0.006, "f": 0.007}, "isotropic_a_MHz": {"HSE06": 46.4, "DD-PBE0": 44.5, "r²SCAN": 51.9, "PBEsol": 26.4}, "axial_b_MHz": {"HSE06": 13.8, "DD-PBE0": 13.9, "r²SCAN": 14.4, "PBEsol": 14.8}, "principal_values_in_HSE06_MHz": [74.0, 38.2, 26.9], "axis_of_b_in_HSE06": "-0.30 0.86 -0.41"}, {"nucleus": "¹⁷O", "count": 1, "role": "the one with the most spin in HSE06", "place_Å": "4.35 1.55 -0.68", "neighbours": "3 Hf at 2.14 to 2.27 Å and 1 O at 2.29 Å", "spin_on_each_atom": {"HSE06": 0.604, "DD-PBE0": 0.589, "r²SCAN": 0.547, "PBEsol": 0.481}, "spin_in_its_sphere_in_HSE06": {"s": 0.012, "p": 0.51}, "isotropic_a_MHz": {"HSE06": -19.5, "DD-PBE0": -17.9, "r²SCAN": -28.0, "PBEsol": -11.0}, "core's_part_of_a_in_HSE06_MHz": 27.5, "axial_b_MHz": {"HSE06": -31.3, "DD-PBE0": -30.5, "r²SCAN": -28.1, "PBEsol": -23.5}, "principal_values_in_HSE06_MHz": [-82.0, 12.9, 10.8], "axis_of_b_in_HSE06": "0.85 0.46 0.25", "quadrupole_coupling_eQVzz/h_MHz": {"HSE06": -9.06, "DD-PBE0": -8.76, "r²SCAN": -7.72, "PBEsol": -6.09}, "η_in_HSE06": 0.05}, {"nucleus": "¹⁷O", "count": 1, "place_Å": "-0.82 2.03 -0.74", "from_the_nearest_atom_with_the_most_spin_Å": 5.19, "neighbours": "1 O at 2.08 Å, 2 Hf at 2.09 to 2.11 Å and 1 La at 2.31 Å", "spin_on_each_atom": {"HSE06": 0.527, "DD-PBE0": 0.518, "r²SCAN": 0.489, "PBEsol": 0.436}, "spin_in_its_sphere_in_HSE06": {"s": 0.011, "p": 0.458}, "isotropic_a_MHz": {"HSE06": -19.6, "DD-PBE0": -18.2, "r²SCAN": -27.1, "PBEsol": -12.3}, "core's_part_of_a_in_HSE06_MHz": 24.9, "axial_b_MHz": {"HSE06": -28.9, "DD-PBE0": -28.4, "r²SCAN": -26.9, "PBEsol": -23.1}, "principal_values_in_HSE06_MHz": [-77.3, 9.41, 9.12], "axis_of_b_in_HSE06": "-0.21 0.96 -0.18", "quadrupole_coupling_eQVzz/h_MHz": {"HSE06": -8.97, "DD-PBE0": -8.76, "r²SCAN": -7.95, "PBEsol": -6.61}, "η_in_HSE06": 0.37}, {"nucleus": "¹⁷O", "count": 1, "place_Å": "3.10 1.55 1.82", "from_the_nearest_atom_with_the_most_spin_Å": 2.79, "neighbours": "3 Hf at 2.08 to 2.30 Å and 1 O at 2.26 Å", "spin_on_each_atom": {"HSE06": 0.489, "DD-PBE0": 0.484, "r²SCAN": 0.463, "PBEsol": 0.42}, "spin_in_its_sphere_in_HSE06": {"s": 0.01, "p": 0.417}, "isotropic_a_MHz": {"HSE06": -17.9, "DD-PBE0": -16.4, "r²SCAN": -24.5, "PBEsol": -10.1}, "core's_part_of_a_in_HSE06_MHz": 22.4, "axial_b_MHz": {"HSE06": -26.1, "DD-PBE0": -25.8, "r²SCAN": -24.7, "PBEsol": -21.5}, "principal_values_in_HSE06_MHz": [-70.1, 8.54, 7.88], "axis_of_b_in_HSE06": "0.97 -0.16 -0.20", "quadrupole_coupling_eQVzz/h_MHz": {"HSE06": -8.06, "DD-PBE0": -7.93, "r²SCAN": -7.31, "PBEsol": -6.22}, "η_in_HSE06": 0.26}, {"nucleus": "¹⁷O", "count": 1, "place_Å": "0.89 1.11 1.98", "from_the_nearest_atom_with_the_most_spin_Å": 4.39, "neighbours": "2 Hf at 2.09 to 2.10 Å, 1 O at 2.26 Å and 1 La at 2.44 Å", "spin_on_each_atom": {"HSE06": 0.459, "DD-PBE0": 0.453, "r²SCAN": 0.426, "PBEsol": 0.386}, "spin_in_its_sphere_in_HSE06": {"s": 0.01, "p": 0.389}, "isotropic_a_MHz": {"HSE06": -19.5, "DD-PBE0": -18.0, "r²SCAN": -24.8, "PBEsol": -11.6}, "core's_part_of_a_in_HSE06_MHz": 20.9, "axial_b_MHz": {"HSE06": -24.3, "DD-PBE0": -24.0, "r²SCAN": -22.5, "PBEsol": -19.5}, "principal_values_in_HSE06_MHz": [-68.1, 5.23, 4.5], "axis_of_b_in_HSE06": "0.88 0.47 -0.10", "quadrupole_coupling_eQVzz/h_MHz": {"HSE06": -7.47, "DD-PBE0": -7.35, "r²SCAN": -6.72, "PBEsol": -5.77}, "η_in_HSE06": 0.22}, {"nucleus": "¹⁷O", "count": 1, "place_Å": "-1.49 3.94 -1.22", "from_the_nearest_atom_with_the_most_spin_Å": 6.33, "neighbours": "1 O at 2.08 Å and 4 Hf at 2.20 to 2.32 Å", "spin_on_each_atom": {"HSE06": 0.395, "DD-PBE0": 0.393, "r²SCAN": 0.375, "PBEsol": 0.349}, "spin_in_its_sphere_in_HSE06": {"s": 0.011, "p": 0.34}, "isotropic_a_MHz": {"HSE06": -23.4, "DD-PBE0": -22.0, "r²SCAN": -27.7, "PBEsol": -15.3}, "core's_part_of_a_in_HSE06_MHz": 18.5, "axial_b_MHz": {"HSE06": -21.6, "DD-PBE0": -21.5, "r²SCAN": -20.6, "PBEsol": -18.4}, "principal_values_in_HSE06_MHz": [-66.7, -1.77, -1.63], "axis_of_b_in_HSE06": "-0.36 0.92 -0.14", "quadrupole_coupling_eQVzz/h_MHz": {"HSE06": -6.35, "DD-PBE0": -6.31, "r²SCAN": -5.83, "PBEsol": -5.13}, "η_in_HSE06": 0.25}, {"nucleus": "¹⁷O", "count": 1, "place_Å": "2.13 0.99 -0.81", "from_the_nearest_atom_with_the_most_spin_Å": 2.29, "neighbours": "2 Hf at 2.01 to 2.12 Å, 1 O at 2.29 Å and 1 La at 2.48 Å", "spin_on_each_atom": {"HSE06": 0.355, "DD-PBE0": 0.359, "r²SCAN": 0.359, "PBEsol": 0.347}, "spin_in_its_sphere_in_HSE06": {"s": 0.008, "p": 0.308}, "isotropic_a_MHz": {"HSE06": -15.2, "DD-PBE0": -14.1, "r²SCAN": -20.0, "PBEsol": -9.47}, "core's_part_of_a_in_HSE06_MHz": 16.6, "axial_b_MHz": {"HSE06": -19.2, "DD-PBE0": -19.4, "r²SCAN": -19.1, "PBEsol": -17.5}, "principal_values_in_HSE06_MHz": [-53.7, 4.35, 3.68], "axis_of_b_in_HSE06": "1.00 0.03 0.05", "quadrupole_coupling_eQVzz/h_MHz": {"HSE06": -5.74, "DD-PBE0": -5.79, "r²SCAN": -5.55, "PBEsol": -5.13}, "η_in_HSE06": 0.55}, {"nucleus": "¹⁷⁷Hf", "count": 1, "place_Å": "2.66 2.75 0.01", "from_the_nearest_atom_with_the_most_spin_Å": 2.19, "neighbours": "7 O at 2.01 to 2.21 Å", "spin_on_each_atom": {"HSE06": -0.024, "DD-PBE0": -0.023, "r²SCAN": -0.021, "PBEsol": -0.015}, "spin_in_its_sphere_in_HSE06": {"s": -0.001, "p": -0.001, "d": -0.023}, "isotropic_a_MHz": {"HSE06": -10.4, "DD-PBE0": -10.0, "r²SCAN": -9.87, "PBEsol": -8.03}, "axial_b_MHz": {"HSE06": -0.25, "DD-PBE0": -0.24, "r²SCAN": -0.22, "PBEsol": -0.15}, "principal_values_in_HSE06_MHz": [-10.9, -10.3, -10.0], "axis_of_b_in_HSE06": "0.80 -0.50 -0.33"}], "agreement_between_methods": {"about": "Each is against HSE06. The overlap is 1 − Σ|s − s′|/Σ(|s| + |s′|) over all atoms, and is 1 where their spins are the same. The counts and the mean are over the shells above that have a principal value of 5 MHz or more in HSE06, and the mean is of the changes' sizes, in the principal value whose axis lies nearest to that of HSE06's largest. DD-PBE0 has nearly HSE06's share of exact exchange in this host, so their agreement is little test.", "DD-PBE0": {"overlap_of_the_atoms'_spins": 0.99, "shells_with_the_same_sign_of_a": "8 of 8", "same_strongest_shell": true, "mean_change_in_the_largest_principal_value_percent": 3}, "r²SCAN": {"overlap_of_the_atoms'_spins": 0.94, "shells_with_the_same_sign_of_a": "8 of 8", "same_strongest_shell": true, "mean_change_in_the_largest_principal_value_percent": 5}, "PBEsol": {"overlap_of_the_atoms'_spins": 0.87, "shells_with_the_same_sign_of_a": "8 of 8", "same_strongest_shell": false, "mean_change_in_the_largest_principal_value_percent": 24}}, "host_crystal": {"space_group": "Pca2_1", "primitive_cell_Å": ["0.0000 5.0301 0.0000", "0.0000 0.0000 5.0588", "5.2461 0.0000 0.0000"], "supercell_matrix": [[-2, 1, -1], [1, -2, -1], [-1, -2, 1]], "nearest_image_Å": 12.4}, "run_times": ["a rough start in PBEsol or PBEsol+U, an HSE06 relaxation, and the couplings in HSE06 and then in the three other methods, in VASP (144 atoms): 9,965 s on 16 vCPUs (AMD EPYC).", "a rough start in PBEsol or PBEsol+U and an HSE06 relaxation of the other state, in VASP (144 atoms): 3,291 s on 16 vCPUs (Intel Xeon)."]}